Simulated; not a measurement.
{"formula": "Cs2TiP2", "space_group": "Ibam", "property": "relaxed structure and formation energy", "method": {"name": "r²SCAN+rVV10", "program": "dft"}, "notes": ["A learned potential took the relaxation's first steps, and DFT finished it. No distortion of lower symmetry was looked for, except any that an order of spins or orbitals brings, so the crystal may be unstable against one.", "The hull is built from a list of measured and predicted phases of these elements, in the same method. Most of those were relaxed by a learned potential and then loosely by DFT, which in a few left the potential's cell as it was.", "In our tests the cohesive energies of 22 transition metals missed by 0.4 eV per atom on average, and a compound carries its elements' errors in proportion.", "Our list of phases has no other structure of this formula, so none was compared."], "caution": "Some of these results are doubtful; see the notes after them.", "values": {"formation_energy_eV_per_atom": -0.836, "energy_above_hull_meV_per_atom": 0, "cohesive_energy_eV_per_atom": 3.55, "band_gap_eV": 0.6, "gap_is_direct": true, "least_direct_gap_eV": 0.6, "density_g_per_cm3": 3.63, "volume_Å3_per_atom": 34.4, "magnetic_order": "none", "dimensions_of_bonding": 3, "is_polar": false, "nearest_neighbours_Å": {"Ti–P": 2.39, "Cs–P": 3.6}, "neighbours": {"Cs": "6 P at 3.60 to 4.05 Å, 2 Ti at 3.82 Å and 2 Cs at 3.90 Å", "Ti": "4 P at 2.39 Å [TiP₄ tetrahedron, angles 95 to 117°]", "P": "2 Ti at 2.39 Å (85° apart) and 6 Cs at 3.60 to 4.05 Å"}, "shortest_distances_of_other_pairs_Å": {"Ti–Ti": 3.22}, "lowest_mixture_of_other_formulas": [{"formula": "TiP", "space_group": "P6_3/mmc", "share_of_atoms": 0.4, "formation_energy_eV_per_atom": -1.333, "structure_is_from": "the Materials Project"}, {"formula": "Cs3P2", "space_group": "C2/c", "share_of_atoms": 0.333, "formation_energy_eV_per_atom": -0.523, "structure_is_by_analogy": true}, {"formula": "Cs3P", "space_group": "P6_3cm", "share_of_atoms": 0.267, "formation_energy_eV_per_atom": -0.35, "structure_is_by_analogy": true}], "energy_above_that_mixture_meV_per_atom": -35}, "structure": {"cell": {"a": 7.578, "b": 14.076, "c": 6.449}, "sites": [["Cs", "8j", 0.1449, 0.3451, 0], ["Ti", "4a", 0, 0, 0.25], ["P", "8j", 0.1645, 0.0892, 0]], "relaxed_in": "r²SCAN+rVV10", "before_relaxation": {"source": "a calculated one from the Alexandria database", "space_group": "Ibam", "cell": {"a": 7.763, "b": 14.242, "c": 6.507}, "sites": [["Cs", "8j", 0.1518, 0.3468, 0], ["Ti", "4a", 0, 0, 0.25], ["P", "8j", 0.1612, 0.0885, 0]]}}, "notes_on_the_results": {"notes": ["With a gap as narrow as this crystal's, r²SCAN+rVV10 can put the wrong valley lowest, as it does in Ge.", "Through its 4 P, Ti shares edges with 2 Ti. That count leaves out Cs.", "The formation energy is relative to bcc Cs, ω-Ti (lower in r²SCAN+rVV10 than its usual form) and black P (measured enthalpies usually start from red P or else from white P, which lies higher).", "The relaxed crystal is itself among the listed phases, one from Alexandria.", "No moments survive from a start with parallel spins.", "The band gap is direct, at the zone-boundary point k = (0, 1, 0). Here k is in the reciprocal axes of the conventional cell.", "At its size, the gap in r²SCAN+rVV10 is typically 20 to 40% too narrow, by our tests, and can be under half the real one."], "on_the_method": {"known_error": "On compounds with a large volume per atom in our tests, it missed measured formation enthalpies by 0.06 eV per atom and volumes by 1.7% on average. Its competing phases and elements may have used any of our builds. Put on one zero, their energies agreed within 0.13 meV per atom in nine of ten, but about one magnetic run in fifty ended in another state."}}, "run_times": {"relaxation_and_ground_state": ["The learned potential PET-MAD, first guess at the structure, which DFT may not use (10 atoms): 15 s on 4 vCPUs (AMD EPYC).", "r²SCAN+rVV10 single point, 3 runs (10 atoms): from 17 s (128 k-points) to 18 s (32 k-points, spin-polarised) on 4 vCPUs (Intel Xeon), summing to 52 s.", "r²SCAN+rVV10 relaxation (10 atoms, 48 k-points, 6 steps): 19 s on 16 vCPUs (Intel Xeon).", "r²SCAN+rVV10 single point with band energies (10 atoms, 75 k-points, bands at 80 k-points): 11 s on 16 vCPUs (Intel Xeon).", "r²SCAN+rVV10 single point with band energies, 3 runs (10 atoms, 75 k-points): from 13 s (bands at 11 k-points) to 14 s (bands at 10 k-points) on 4 vCPUs (Intel Xeon), summing to 40 s.", "Together these used 15 vCPU-minutes."]}}